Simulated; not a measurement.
{"formula": "Ta6MnSn2", "space_group": "P-62m", "property": "plasma frequency and Fermi velocity", "method": {"name": "r²SCAN", "program": "The DFT code and BoltzTraP2 26.3.1", "known_error": "In our tests on 28 metals, its plasma frequencies missed the measured ones by 13% in the median and were mostly too high, most of all in the magnets Fe and FeSn, at 1.7 and 2.6 times the measured."}, "notes": ["BoltzTraP2 interpolated the bands from 132 irreducible k-points. The sums over the Fermi surface are at 300 K, without spin–orbit coupling. The plasma frequency is Drude's, unscreened. All electrons are taken to have one mean free path λ, which isn't calculated. Correlations that make electrons heavier are left out.", "These are the figures of the magnetic order that is given, and can change much with that order.", "The remaining notes are on the crystal's structure and ground state.", "r²SCAN puts grey tin, the reference for Sn, about 0.1 eV per atom too far below white tin, the metal (against the real difference in Mehl et al., arXiv:2010.07168). So a metal's formation energy can be about 0.1 eV too high for each Sn atom, as our fit to measured intermetallics also finds, with a wide scatter. That changes its energy above the hull only where elemental Sn is a competing phase.", "r²SCAN can give a metal moments that are too large, or that the real one lacks, and can choose the wrong order."], "values": {"plasma_frequency_eV": 3.06, "rms_fermi_velocity_1e5_m_per_s": 3.4, "resistivity_times_mean_free_path_1e-16_ohm_m2": 18.8, "lowest_plasma_frequency_eV": 2.4, "highest_plasma_frequency_eV": 4.08, "resistivity_times_mean_free_path_along_best_axis_1e-16_ohm_m2": 10.4, "resistivity_times_mean_free_path_along_worst_axis_1e-16_ohm_m2": 31.5, "spin_polarisation_of_current_percent": 28}, "structure": {"cell": {"a": 7.51, "c": 3.322}, "sites": [["Ta", "3f", 0.3849, 0, 0], ["Ta", "3g", 0.7522, 0, 0.5], ["Mn", "1a", 0, 0, 0], ["Sn", "2d", "1/3", "2/3", 0.5]], "relaxed_in": "r²SCAN", "starting_structure": "a calculated one from the Alexandria database"}, "ground_state": {"method": "r²SCAN", "program": "dft", "energy_above_hull_meV_per_atom": 119, "magnetic_order": "ferromagnetic"}, "notes_on_the_results": {"notes": ["The plasma frequency is 2.40 eV in the ab plane and 4.08 along c, with a root mean square of 3.06.", "The resistivity times λ is 31.5 × 10⁻¹⁶ Ω m² in the ab plane and 10.4 along c, with a harmonic mean of 18.8.", "The mean plasma frequency is 2.45 eV for the majority spin and 1.84 eV for the minority spin, which add in squares. In these sums the two spins have 0.29 and 0.27 states per eV and atom, with root-mean-square velocities of 3.76 and 2.95 × 10⁵ m/s. With one relaxation time, the current's spin polarisation is 28%, in favour of the majority spin."]}, "run_times": {"this_property": ["r²SCAN single point with band energies, 3 runs (9 atoms, 720 k-points, spin-polarised): from 13 s (bands at 56 k-points) to 37 s (bands at 320 k-points) on 16 vCPUs (AMD EPYC), summing to 70 s.", "BoltzTraP2, band interpolation and Boltzmann transport, 2 runs (9 atoms, 20 bands): 6 s (56 irreducible k-points) and 6 s (132 irreducible k-points) on 4 vCPUs (Intel Xeon).", "Together these used 19 vCPU-minutes."]}}